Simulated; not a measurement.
{"material": "amorphous TiO₂", "defect": "Ca in place of Ti", "method": "These results are calculated by density functional theory, in the hybrid HSE06 unless a key names another functional. The film is modelled by 6 periodic cells, with no surface, which were chosen from 8 for a low energy and a wide gap. First the learned potential PET-MAD-S 1.6 quenched them from the melt at about 50 K/ps, with springs to keep hot anions from pairing. r²SCAN then aged each by keeping whichever of over 100 local disturbances lowered it, and r²SCAN+rVV10 relaxed it to zero stress. Plain r²SCAN then relaxed its atoms once more. Each site is a random Ti atom of a cell. The film only relaxes about the defect, and isn't melted or annealed with it, so an impurity that was there during growth may be bonded otherwise. Our plane-wave PAW DFT code relaxed each charge at fixed volume and spin, first in r²SCAN (500 eV) from distorted starts and from the neighbouring charges' structures, and then in HSE06 (450 eV) from the best of those, at Γ. Spin–orbit coupling and zero-point motion are left out. Charged cells have Kumagai and Oba's correction, and vertical levels that of Gake et al., both in our own code, with the film's dielectric constants from perturbation theory in r²SCAN, at Γ in one to three of its cells.", "known_error": "In our tests, mostly on vacancies, H and main-group guests in oxides and nitrides, a site's thermodynamic level in HSE06 moved by 0.05 eV in VASP at the same structures (root mean square), by 0.2 in a cell four times as large, and by 0.2 with 60% more starts, which moved a mean of six sites by 0.1. Most hardly moved, and a few by 1 eV or more. Those starts moved HSE06's vertical levels by 0.4 eV, and formation energies in both HSE06 and r²SCAN by 0.2, apart from two sites in Si₃N₄. Where we compared them, HSE06's gaps of such cells lay from about 1.5 eV under measured ones (SiO₂ and AlN) to about 1 over (Nb₂O₅), so whether a level near an edge is in a real film's gap isn't settled.", "check_against_measurements": "In HSE06, eleven vertical levels in amorphous oxides were 0.9 eV from measured absorption, photoemission and detrapping energies (root mean square), which misses our bar of 0.6, though an absorption also has the attraction that these leave out. The error in a change was 1.2 eV, against 2.1 for predicting none. HSE06's thermodynamic levels in two silicate glasses failed against redox potentials in melts: under 80% of pairs were in order, and changes were worse than predicting none. A melt compensates each charge and these cells don't, and the errors follow the defect's charge, by about 1 eV for each unit.", "definitions": "A level is the Fermi level at which two relaxed charges are equal in energy, whatever barrier lies between them. A vertical level keeps the atoms of its first charge, and has no attraction between electron and hole. Each method's edges are its own highest filled and lowest empty levels of the same cell with nothing added. They can be tail states, and they and the film's own traps can lie on the miscoordinated atoms that a fast quench leaves. U is the level at which a charge gains an electron less that at which it loses one. It is given only at sites where every carrier is on or beside the defect, and the spin on the Ca changes in both steps with no bond between anions made or broken, so its mean needn't be the difference of the mean levels. A carrier counts as spread if under about half of it lies in a sphere of 15 atoms' volume. So small a cell can't hold a shallow, hydrogen-like state. A state with no unpaired electron is spin-restricted. Each method has its own state of each charge, which is the lowest that it found, except that one with a spread carrier has to be 0.7 eV lower to count, and one with a carrier trapped elsewhere 0.5 eV. Charges that weren't tried can be lower, as the film itself can trap further carriers. A bond is any contact within 0.45 Å of the covalent radii's sum that no third atom bridges at over 80°. Formation energies have the Fermi level at the method's own valence edge, and exchange atoms with fcc Ca and ω-Ti. They leave out what the glass itself gained, where undoing the defect shows a gain. If the Ca held all the change, its formal valence would be the charge plus 4. An atom's spin or share is that in its Voronoi cell.", "charges_tried": ["0", "−1", "−2"], "site": "3 of 6", "place_angstrom": [0.61, 5.41, 10.81], "bonds_of_the_Ti_that_was_there_in_r2scan": "O at 1.84, O at 1.91, O at 1.94, O at 1.96, O at 1.98, O at 2.21 Å", "the_host_cells_atoms_by_number_of_bonds_in_r2scan": {"O": {"2": 15, "3": 51, "4": 6}, "Ti": {"5": 11, "6": 23, "7": 2}}, "structure_before_relaxing_made_from_the_r2scan_host": {"lattice_angstrom": [[10.487, 0.106, 0.014], [0.114, 10.981, 0.241], [0.017, 0.239, 10.713]], "positions_angstrom": {"O1": [6.76, 10.45, 10.22], "O2": [5.53, 4.83, 2.28], "O3": [4.77, 5.55, 10.15], "O4": [4.25, 8.07, 8.54], "O5": [6.57, 1.28, 1.33], "O6": [2.35, 3.66, 6.35], "O7": [2.44, 10.53, 4.53], "O8": [7.01, 5.62, 9.1], "O9": [0.89, 9.74, 0.11], "O10": [2.96, 9.18, 2.09], "O11": [5.14, 6.14, 7.32], "O12": [2.54, 11.28, 7.85], "O13": [1.26, 11.02, 2.43], "O14": [10.51, 5.24, 1.99], "O15": [5.25, 8.4, 5.93], "O16": [8.03, 5.24, 6.68], "O17": [10.33, 3.77, 10.89], "O18": [1.51, 1.32, -0.18], "O19": [10.34, 4.93, 7.31], "O20": [3.52, 6.74, 1.22], "O21": [10.3, 7.32, 6.8], "O22": [0.78, 2.41, 7.95], "O23": [7.03, 9.34, 4.1], "O24": [3.74, 6.77, 4.85], "O25": [6.07, 3.58, 7.82], "O26": [4.7, 3.18, 0.64], "O27": [0.74, 2.7, 3.22], "O28": [9.84, 6.08, 9.46], "O29": [2.83, 9.12, 6.83], "O30": [0.33, 7.08, 0.6], "O31": [8.21, 10.33, 1.95], "O32": [8.21, 3.77, 2.57], "O33": [4.35, 1.87, 6.59], "O34": [9.52, 1.55, 1.7], "O35": [2.28, 6.34, 6.64], "O36": [9.49, 0.78, 10.05], "O37": [1.32, 7.17, 3.48], "O38": [3.7, 0.89, 0.93], "O39": [1.83, 5.41, 9.43], "O40": [3.73, 10.24, 10.18], "O41": [3.15, 4.97, 3.31], "O42": [10.23, 10.97, 6.58], "O43": [1.46, 1.49, 5.5], "O44": [0.58, 9.13, 5.17], "O45": [6.75, 1.93, 5.93], "O46": [3.51, 2.12, 3.72], "O47": [2.32, 4.02, 0.86], "O48": [6.95, 8.31, 8.52], "O49": [8.75, 9.08, 10.48], "O50": [0.47, 4.95, 4.96], "O51": [6.54, 6.06, 4.81], "O52": [5.69, 9.83, 1.75], "O53": [7.14, 3.56, 0.11], "O54": [5.52, 7.39, 3.0], "O55": [8.14, 7.61, 2.1], "O56": [1.34, 7.93, 8.83], "O57": [5.59, 1.83, 9.49], "O58": [9.43, 2.62, 5.8], "O59": [5.1, 4.12, 5.14], "O60": [5.49, 11.17, 4.68], "O61": [5.88, 7.73, 0.26], "O62": [5.42, 10.62, 7.65], "O63": [3.34, 3.02, 9.01], "O64": [6.24, 2.22, 3.41], "O65": [7.73, 0.83, 7.91], "O66": [9.6, 9.26, 8.29], "O67": [8.37, 7.79, 5.57], "O68": [8.86, 3.25, 8.81], "O69": [8.22, 0.63, 4.18], "O70": [10.38, 9.05, 2.5], "O71": [9.11, 6.4, 3.88], "O72": [7.87, 10.01, 6.6], "Ti73": [10.1, 7.09, 2.41], "Ti74": [6.88, 0.27, 3.06], "Ti75": [2.98, 2.71, 10.76], "Ti76": [8.49, 1.1, 5.98], "Ti77": [5.48, 0.38, 0.22], "Ti78": [4.95, 5.67, 3.89], "Ti79": [7.42, 7.51, 3.91], "Ti80": [9.43, 6.11, 5.74], "Ti81": [3.8, 7.49, 6.71], "Ti82": [4.58, 8.16, 1.65], "Ti83": [1.9, 1.37, 3.67], "Ti84": [1.07, 6.27, 8.04], "Ti85": [3.83, 9.94, 8.34], "Ti86": [7.85, 9.9, 8.75], "Ti87": [0.51, 3.39, 6.18], "Ti88": [2.47, 10.56, 0.81], "Ti89": [1.44, 9.22, 3.44], "Ti90": [6.04, 1.59, 7.64], "Ti91": [1.59, 10.61, 6.23], "Ti92": [5.01, 2.14, 4.78], "Ti93": [0.11, 8.61, 9.93], "Ti94": [6.15, 4.94, 6.49], "Ti95": [5.8, 7.1, 9.22], "Ti96": [2.7, 2.28, 7.46], "Ti97": [3.92, 4.97, 1.14], "Ti98": [9.79, -0.08, 1.13], "Ti99": [6.17, 9.84, 5.77], "Ti100": [9.58, 9.05, 6.4], "Ti101": [9.91, 3.35, 2.09], "Ti102": [5.78, 3.96, 9.72], "Ti103": [6.61, 3.27, 1.87], "Ti104": [2.11, 5.84, 4.5], "Ti105": [8.69, 4.97, 8.52], "Ti106": [7.34, 8.94, 0.95], "Ti107": [10.29, 2.3, 9.58], "Ca108": [0.61, 5.41, 10.81]}}, "gap_in_hse06_ev": 4.27, "gap_in_r2scan_ev": 3.01, "levels": [{"charges": "0/−1", "above_valence_edge_in_hse06_ev": 2.27, "below_conduction_edge_in_hse06_ev": 2.0, "above_valence_edge_in_r2scan_ev": 1.26, "notes_on_hse06": ["Here the spin changes on the atoms beside the Ca, and hardly on the Ca itself."]}, {"charges": "−1/−2", "above_valence_edge_in_hse06_ev": 1.55, "below_conduction_edge_in_hse06_ev": 2.72, "above_valence_edge_in_r2scan_ev": 0.81, "notes_on_hse06": ["Here the spin changes on the atoms beside the Ca, and hardly on the Ca itself."]}, {"charges": "0/−2", "above_valence_edge_in_hse06_ev": 1.91, "below_conduction_edge_in_hse06_ev": 2.36, "above_valence_edge_in_r2scan_ev": 1.04}], "vertical_levels": [{"from_charge": "−1", "to_charge": "−2", "above_valence_edge_in_hse06_ev": 3.27, "below_conduction_edge_in_hse06_ev": 0.99}, {"from_charge": "−2", "to_charge": "−1", "above_valence_edge_in_hse06_ev": 0.11, "below_conduction_edge_in_hse06_ev": 4.16}], "states_in_hse06": [{"charge": "0", "unpaired_electrons": 0, "carriers": "on or beside the defect", "lowest_of_the_charges_tried_at_fermi_levels": "below 1.91 eV", "formation_energy_in_r2scan_ev": 3.89, "bonds_of_the_added_Ca": "O at 2.20, O at 2.23, O at 2.26, O at 2.28, O at 2.34, O at 2.35 Å", "new_bonds_between_anions": ["O28–O39 at 1.45 Å"], "other_minima": [{"uncorrected_energy_over_this_in_hse06_ev": 0.56, "unpaired_electrons": 0}, {"uncorrected_energy_over_this_in_hse06_ev": 1.24, "unpaired_electrons": 2, "carriers": "some trapped elsewhere in the film"}], "unpaired_electrons_tried_in_either_method": [0, 2], "starts": {"HSE06": 4, "r²SCAN": 27}, "largest_force_ev_per_angstrom": 0.014, "relaxed_positions_of_atoms_that_moved_over_0.15_angstrom": {"O3": [4.94, 5.51, 10.13], "O6": [2.29, 3.45, 6.19], "O7": [2.54, 10.4, 4.47], "O8": [7.18, 5.65, 9.1], "O10": [2.9, 9.15, 1.93], "O12": [2.64, 11.3, 7.6], "O14": [10.73, 5.26, 2.17], "O15": [5.07, 8.53, 6.01], "O17": [10.21, 3.5, 11.04], "O18": [1.61, 1.34, -0.33], "O19": [10.26, 4.94, 7.16], "O20": [3.53, 6.68, 0.99], "O21": [10.46, 7.31, 6.67], "O24": [3.6, 6.58, 5.12], "O25": [6.24, 3.62, 7.82], "O27": [1.1, 2.95, 3.08], "O28": [9.98, 5.73, 9.46], "O29": [2.66, 8.98, 6.96], "O30": [-0.27, 7.28, 0.69], "O34": [9.55, 1.49, 2.23], "O35": [2.58, 6.09, 7.47], "O36": [9.47, 0.96, 10.36], "O37": [1.23, 7.27, 3.22], "O39": [0.77, 4.95, 9.33], "O40": [3.53, 10.24, 10.01], "O41": [3.24, 5.01, 3.02], "O43": [1.28, 1.33, 5.22], "O47": [2.54, 4.02, 0.72], "O49": [8.6, 9.25, 10.42], "O51": [6.41, 6.16, 4.84], "O54": [5.22, 7.38, 3.02], "O55": [7.95, 7.74, 2.18], "O56": [1.2, 7.66, 9.23], "O69": [8.2, 0.51, 4.27], "O70": [10.26, 9.22, 2.63], "Ti73": [9.98, 7.3, 2.48], "Ti78": [4.71, 5.76, 4.02], "Ti81": [3.74, 7.37, 6.79], "Ti83": [2.01, 1.23, 3.59], "Ti87": [0.45, 3.28, 6.29], "Ti93": [-0.08, 8.72, 10.0], "Ti97": [4.18, 4.9, 1.17], "Ti98": [9.75, -0.01, 1.36], "Ti102": [5.95, 3.95, 9.73], "Ti104": [1.45, 4.75, 3.41], "Ti105": [8.66, 4.83, 8.37], "Ca108": [1.48, 6.21, 11.04]}}, {"charge": "−1", "unpaired_electrons": 1, "carriers": "on or beside the defect", "formation_energy_in_r2scan_ev": 5.15, "correction_included_in_hse06_ev": 0.02, "bonds_of_the_added_Ca": "O at 2.21, O at 2.21, O at 2.24, O at 2.25, O at 2.48, O at 2.49, O at 2.58, O at 2.61 Å", "atoms_with_most_spin": [{"atom": "O39", "spin": 0.85, "from_the_added_atom_angstrom": 2.2, "bonds": "Ti at 1.91, Ca at 2.21 Å"}, {"atom": "O28", "spin": 0.12, "from_the_added_atom_angstrom": 2.5, "bonds": "Ti at 1.77, Ti at 2.03, Ca at 2.49 Å"}], "other_minima": [{"uncorrected_energy_over_this_in_hse06_ev": 1.52, "unpaired_electrons": 1, "carriers": "some trapped elsewhere in the film"}], "unpaired_electrons_tried_in_either_method": [1], "starts": {"HSE06": 4, "r²SCAN": 15}, "largest_force_ev_per_angstrom": 0.026, "relaxed_positions_of_atoms_that_moved_over_0.15_angstrom": {"O6": [2.31, 3.5, 6.26], "O9": [0.73, 9.78, 0.13], "O10": [2.85, 9.16, 1.95], "O12": [2.6, 11.29, 7.65], "O14": [10.82, 5.39, 2.34], "O15": [5.04, 8.51, 5.92], "O17": [10.37, 3.68, 11.09], "O18": [1.62, 1.32, -0.32], "O19": [10.22, 4.92, 7.14], "O20": [3.39, 6.64, 1.0], "O21": [10.47, 7.32, 6.65], "O24": [3.46, 6.52, 5.01], "O27": [1.03, 2.83, 3.1], "O28": [9.8, 6.07, 9.31], "O29": [2.64, 9.01, 6.91], "O30": [-0.24, 7.26, 0.73], "O32": [8.31, 3.91, 2.54], "O34": [9.47, 1.54, 2.13], "O35": [2.51, 6.16, 7.36], "O36": [9.51, 1.06, 10.34], "O37": [1.25, 7.33, 3.4], "O39": [1.33, 4.7, 9.07], "O40": [3.47, 10.18, 10.02], "O41": [3.22, 4.97, 3.03], "O43": [1.32, 1.4, 5.31], "O47": [2.54, 3.93, 0.78], "O49": [8.59, 9.19, 10.42], "O51": [6.37, 6.18, 4.83], "O54": [5.15, 7.35, 2.98], "O55": [7.97, 7.72, 2.18], "O56": [1.24, 7.63, 9.25], "O64": [6.38, 2.27, 3.49], "O69": [8.24, 0.51, 4.29], "O70": [10.26, 9.22, 2.62], "Ti73": [9.92, 7.34, 2.47], "Ti75": [3.12, 2.68, 10.66], "Ti78": [4.72, 5.72, 4.0], "Ti81": [3.67, 7.36, 6.72], "Ti82": [4.4, 8.06, 1.54], "Ti84": [0.89, 6.24, 8.04], "Ti88": [2.38, 10.58, 0.66], "Ti93": [-0.06, 8.65, 9.98], "Ti97": [4.1, 4.88, 1.17], "Ti98": [9.71, 0.02, 1.3], "Ti104": [1.57, 5.52, 3.63], "Ti106": [7.18, 8.98, 0.95], "Ti107": [10.36, 2.46, 9.68], "Ca108": [1.16, 5.84, 10.96]}}, {"charge": "−2", "unpaired_electrons": 0, "lowest_of_the_charges_tried_at_fermi_levels": "above 1.91 eV", "formation_energy_in_r2scan_ev": 5.96, "correction_included_in_hse06_ev": 0.13, "bonds_of_the_added_Ca": "O at 2.17, O at 2.22, O at 2.23, O at 2.25, O at 2.46, O at 2.52, O at 2.60, O at 2.79 Å", "unpaired_electrons_tried_in_either_method": [0, 2], "starts": {"HSE06": 2, "r²SCAN": 14}, "largest_force_ev_per_angstrom": 0.028, "relaxed_positions_of_atoms_that_moved_over_0.15_angstrom": {"O6": [2.33, 3.53, 6.26], "O9": [0.72, 9.74, 0.1], "O10": [2.86, 9.17, 1.93], "O12": [2.6, 11.32, 7.66], "O14": [10.9, 5.41, 2.42], "O15": [5.06, 8.53, 5.87], "O16": [7.97, 5.39, 6.63], "O17": [10.39, 3.73, 11.14], "O18": [1.62, 1.32, -0.33], "O19": [10.21, 4.92, 7.17], "O20": [3.41, 6.63, 1.04], "O21": [10.46, 7.36, 6.64], "O24": [3.44, 6.54, 4.89], "O26": [4.84, 3.14, 0.62], "O27": [1.02, 2.8, 3.12], "O28": [9.62, 6.37, 9.19], "O29": [2.65, 9.07, 6.88], "O30": [-0.25, 7.2, 0.75], "O32": [8.33, 3.94, 2.55], "O34": [9.47, 1.56, 2.11], "O35": [2.41, 6.27, 7.13], "O36": [9.54, 1.11, 10.32], "O37": [1.28, 7.38, 3.4], "O38": [3.74, 0.81, 0.79], "O39": [1.42, 4.76, 9.11], "O40": [3.46, 10.16, 9.99], "O41": [3.25, 4.92, 3.03], "O43": [1.36, 1.42, 5.32], "O44": [0.51, 9.27, 5.1], "O47": [2.56, 3.89, 0.82], "O49": [8.57, 9.15, 10.41], "O51": [6.39, 6.19, 4.83], "O54": [5.21, 7.37, 2.97], "O55": [7.97, 7.72, 2.18], "O56": [1.31, 7.58, 9.32], "O63": [3.5, 2.99, 8.93], "O64": [6.42, 2.29, 3.5], "O68": [8.98, 3.4, 8.89], "O69": [8.28, 0.52, 4.3], "O70": [10.27, 9.23, 2.59], "Ti73": [9.97, 7.32, 2.49], "Ti75": [3.12, 2.65, 10.66], "Ti78": [4.75, 5.73, 3.97], "Ti81": [3.65, 7.38, 6.68], "Ti82": [4.41, 8.07, 1.54], "Ti84": [0.93, 6.08, 8.16], "Ti88": [2.35, 10.55, 0.61], "Ti93": [-0.05, 8.53, 9.94], "Ti97": [4.1, 4.86, 1.17], "Ti98": [9.73, 0.04, 1.27], "Ti103": [6.75, 3.34, 1.93], "Ti104": [1.67, 5.6, 3.72], "Ti105": [8.64, 5.11, 8.48], "Ti107": [10.36, 2.54, 9.68], "Ca108": [1.18, 5.79, 11.01]}}]}